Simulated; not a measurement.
{"formula": "MnCoNiZn", "space_group": "F-43m", "property": "magnetocrystalline anisotropy and orbital moments", "method": {"name": "r²SCAN with spin–orbit coupling, by second variation with a local stand-in for r²SCAN's exchange–correlation kernel in the spins' response", "program": "dft", "known_error": "We haven't tested its orbital moments against measurements."}, "notes": ["Orbital moments are means over a site's atoms, within atomic spheres, in second variation, and positive where parallel to the atom's spin.", "The finest k-mesh has 729 points, with 39 empty bands and a smearing of 0.1 eV.", "The remaining notes are on the crystal's structure and ground state.", "r²SCAN puts the magnetic metals Cr, Fe and Co too low in energy beside many of their compounds, so one that has been made can seem unstable, most of all where that element is among its competing phases.", "r²SCAN can give a metal moments that are too large, or that the real one lacks, and can choose the wrong order."], "values": {"anisotropy_constant_MJ_per_m3": null, "spin_magnetisation_T": 1.19, "orbital_moments_μB": {"spins along a": {"Mn": 0.008, "Co": 0.039, "Ni": 0.019}}}, "structure": {"cell": {"a": 5.722}, "sites": [["Mn", "4a", 0, 0, 0], ["Co", "4c", 0.25, 0.25, 0.25], ["Ni", "4d", 0.75, 0.75, 0.75], ["Zn", "4b", 0.5, 0.5, 0.5]], "relaxed_in": "r²SCAN", "starting_structure": "a calculated one from the Open Quantum Materials Database"}, "ground_state": {"method": "r²SCAN", "program": "dft", "energy_above_hull_meV_per_atom": 70, "magnetic_order": "ferromagnetic"}, "notes_on_the_results": {"notes": ["Spin–orbit coupling is added to the collinear state by second variation. In r²SCAN the spin moments within atomic spheres are Mn 3.29, Co 1.32, Ni 0.48, Zn −0.07 μB.", "The crystal and its order are cubic, so to second order in the coupling no direction is favoured. The fourth-order constant that is left isn't calculated. In a metal it is usually some hundredths of a MJ/m³, but can be much more where an atom has a large orbital moment."]}, "run_times": {"this_property": ["r²SCAN single point with force-theorem magnetic anisotropy (4 atoms, 9×9×9 k-mesh, spin-polarised): 24 s on 4 vCPUs (AMD EPYC)."]}}